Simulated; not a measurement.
{"formula": "SrMg3(CO3)4", "space_group": "R32", "property": "piezoelectric response", "method": {"name": "r²SCAN, from the Berry phases and stresses of strained cells, the Born charges and the vibrations at Γ, at 0 K", "program": "dft", "known_error": "In our tests of r²SCAN on three crystals like wurtzite, d₃₃ was 2 to 20% from the measured one, and a soft crystal's coefficients, or those whose electrons' and atoms' parts largely cancel, can be much further off."}, "notes": ["The coefficients are the independent ones of one domain, in Voigt's notation, with x along a and y in the plane of a and b. e is for a held strain, and d for a free crystal. Both change sign in the inverted crystal.", "The remaining notes are on the crystal's structure and ground state.", "The gap in r²SCAN is typically 20 to 30% too narrow, by our tests."], "structure": {"cell": {"a": 9.576, "c": 7.902}, "sites": [["Sr", "3a", 0, 0, 0], ["Mg", "9d", 0.5466, 0, 0], ["C", "3b", 0, 0, 0.5], ["C", "9e", 0.4517, 0, 0.5], ["O", "9e", 0.5874, 0, 0.5], ["O", "9e", 0.8654, 0, 0.5], ["O", "18f", 0.0124, 0.2131, 0.1899]], "relaxed_in": "r²SCAN", "starting_structure": "a calculated one from the Alexandria database"}, "values": {"largest_longitudinal_e_C_per_m2": 0.47, "largest_longitudinal_d_pC_per_N": 6.8, "largest_shear_d_pC_per_N": 16.1, "size_of_hydrostatic_d_pC_per_N": 0.0, "largest_longitudinal_g_mV_m_per_N": 86.9, "largest_thickness_coupling_k2_percent": 1.5, "largest_shear_thickness_coupling_k2_percent": 7.3, "largest_clamped_film_e31f_C_per_m2": 0.79, "largest_harvesting_figure_GPa": 9.0, "e_C_per_m2": {"e11": 0.47, "e14": -0.2}, "d_pC_per_N": {"d11": 6.8, "d14": -12.9}, "elastic_constants_GPa": {"C11": 212, "C12": 101, "C13": 62.1, "C33": 124, "C44": 38.3, "C14": 21.6}}, "ground_state": {"method": "r²SCAN", "program": "dft", "energy_above_hull_meV_per_atom": 13, "magnetic_order": "none"}, "notes_on_the_results": {"notes": ["The longitudinal e is largest in size along a, at +0.47 C/m². Of that, −0.22 comes from the electrons with the atoms held, and +0.69 from the atoms' shifts, to which the vibration at 88 cm⁻¹ (50% Sr and 40% O, by kinetic energy) gives +0.41.", "A plate's most nearly longitudinal thickness vibration has a coupling k² of up to 1.5%, with the plate's normal along a. Along it, the static permittivity with the cell held is 7.8, and the stiffness against stretching is 212 GPa. A shear thickness vibration's k² is up to 7.3%, with the normal along (x, y, z) = (0.00, −0.93, 0.36). Its motion is along (x, y, z) = (1.00, 0.00, 0.00), with an e of 0.48 C/m² in size and a stiffness at zero field of 38.9 GPa. The static permittivity along that normal is 8.5.", "In a film that its substrate holds in the plane, the transverse coefficient e₃₁,f, which is the charge on its faces for a stretch in the plane, is up to 0.79 C/m² in size, with the film's normal along a. With that normal, e₃₁,f is −0.79 C/m² for a stretch along (x, y, z) = (0.00, 0.93, 0.36), against −0.04 for one across that. Of the −0.79, +0.32 comes from the electrons with the atoms held, and −1.11 from the atoms' shifts, to which the vibration at 88 cm⁻¹ (50% Sr and 40% O, by kinetic energy) gives −0.67. The harvesting figure e₃₁,f²/ε is up to 9.0 GPa, with the normal along a, where the film's relative permittivity is 7.9.", "In size, the largest longitudinal d is 6.8 pC/N, along a. The largest voltage coefficient g of a plate with electrodes on its faces, which is d over the free crystal's permittivity, both along its normal, is 86.9 mV m/N, along a. The largest shear coefficient of any cut is 16.1 pC/N in size, with the field along (x, y, z) = (0.00, −0.93, 0.37), and the shear in a plane that contains the field. The crystal isn't polar, so an equal pressure on all sides gives no polarisation."]}, "run_times": {"this_property": ["r²SCAN DFPT Γ-point phonons, permittivity and Born charges with their ground state (20 atoms, 54 k-points, further k-points of its own for the field's response): 36 s on 16 vCPUs (AMD EPYC).", "r²SCAN single point with Berry-phase polarisation, 5 runs (20 atoms, 4×4×4 k-mesh): 12 to 19 s each on 4 vCPUs (AMD EPYC), summing to 85 s.", "Together these used 15 vCPU-minutes."]}}